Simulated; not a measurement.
{"formula": "ScZr4In5", "space_group": "P4/mmm", "property": "orbital make-up of the electronic states", "method": {"name": "r²SCAN, with Löwdin's projections of the states", "program": "our DFT code", "known_error": "In our tests on 61 crystals, our DFT code and VASP agreed within 0.05 eV on a centre and 1 point on a share nine times in ten, but another choice of orbitals often changes a share by 10 to 60% of itself, and typically moves a centre by 0.1 eV, or by 0.3 for an early metal's d and 0.7 for a metal's p."}, "notes": ["Our DFT code projects the states on free atoms' orbitals, made orthogonal by Löwdin's method, and our own script averages over energy, so counts and shares are approximate.", "A shell's centre is the mean energy of the middle 80% of its filled states, over all its element's atoms, and its marks are the means around their 10% and 90% points. Its count includes its share of the bonds, so a formally empty shell has one too.", "Energies are from the Fermi level, and states are counted down to −17 eV. A shell may have gaps between its marks, so its centre is a mean and needn't be a level. Weight in a distant band can pull a mark far out, and the centre too.", "Densities of states are of both spins, and are converged to about 5%, except beside narrow peaks and in dips. Those at the Fermi level are averaged over about 0.1 eV, so beside a steep edge they take in its tail.", "The rest of the states lies in shells that aren't named, such as most elements' outer s, or in no orbital, as between the atoms. Most metals' empty p shells aren't projected on, so their neighbours' counts and shares take in part of that weight.", "The d shell of Sc is wide enough to take in part of the neighbours' states, so its weight in the filled states and at the Fermi level can be too high.", "These states are calculated without spin–orbit coupling, which would split In 5p.", "The remaining notes are on the crystal's structure and ground state.", "r²SCAN can give a metal moments that are too large, or that the real one lacks, and can choose the wrong order."], "caution": "The crystal's structure or ground state is in some doubt; see the notes after the results.", "values": {"filled_shells": {"Sc 3d": {"electrons_per_atom": 1.8, "centre_eV": -1.37, "lower_mark_eV": -4.5, "upper_mark_eV": -0.2}, "Zr 4d": {"electrons_per_atom": 3.1, "centre_eV": -1.57, "lower_mark_eV": -4.7, "upper_mark_eV": -0.3}, "In 5s": {"electrons_per_atom": 1.1, "centre_eV": -6.1, "lower_mark_eV": -8.2, "upper_mark_eV": -3.0}, "In 5p": {"electrons_per_atom": 2.3, "centre_eV": -2.73, "lower_mark_eV": -6.5, "upper_mark_eV": -0.8}}, "states_at_the_fermi_level_per_eV_per_atom": 0.58, "mean_states_per_eV_per_atom_in_ranges_from_the_fermi_level": {"−1.5 to 0 eV": 0.74, "−0.3 to 0 eV": 0.65, "0 to 0.3 eV": 0.53, "0 to 1.5 eV": 0.57}, "shares_at_the_fermi_level_percent": {"Zr 4d": 62, "In 5p": 17, "Sc 3d": 14, "In 5s": 2, "the rest": 5}, "states_at_the_fermi_level_per_eV_per_atom_of_its_element": {"Sc 3d": 0.81, "Zr 4d": 0.9, "In 5s": 0.025, "In 5p": 0.19}}, "structure": {"cell": {"a": 3.151, "c": 22.172}, "sites": [["Sc", "1a", 0, 0, 0], ["Zr", "2g", 0, 0, 0.2009], ["Zr", "2g", 0, 0, 0.3997], ["In", "1d", 0.5, 0.5, 0.5], ["In", "2h", 0.5, 0.5, 0.1001], ["In", "2h", 0.5, 0.5, 0.3003]], "relaxed_in": "r²SCAN", "starting_structure": "a calculated one from the Alexandria database"}, "ground_state": {"method": "r²SCAN", "program": "our DFT code", "energy_above_hull_meV_per_atom": 0, "magnetic_order": "ferromagnetic", "kind_of_order_is_decided_in_this_method": false}, "notes_on_the_results": {"notes": ["Within 1.5 eV of the Fermi level the density of states, per eV and atom and averaged over about 0.1 eV, is highest (0.91) at −0.60 eV. It stays above half of that from −2.88 to +0.47 eV, which reaches beyond those 1.5 eV. Within 1.5 eV of the Fermi level it is lowest (0.41) at +0.55 eV.", "The remaining notes are on the crystal's structure and ground state.", "The magnetic order is undecided, since the lowest states are too close to rank with confidence."]}, "run_times": {"this_property": ["Our DFT code, r²SCAN single point with density of states (10 atoms, 363 k-points, 1,323-point k-mesh for the density of states, spin-polarised): 39 s on 16 vCPUs (AMD EPYC)."]}}